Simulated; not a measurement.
{"formula": "Sr3SiO5", "space_group": "P4/ncc", "property": "infrared spectrum", "method": {"name": "r²SCAN, from the harmonic vibrations at Γ and the Born charges", "program": "dft", "known_error": "In our tests of r²SCAN on 200 measured infrared and Raman lines of 41 crystals, half of the frequencies were within 1.6% and nine in ten within 7%, soft ones worst, but no intensity was compared with a measurement."}, "notes": ["By symmetry, the optical modes are 6A1g + 6B1g + 5B2g + 15Eg, seen in Raman spectra alone; 7A2u + 14Eu, seen in infrared spectra alone; and 7A1u + 7A2g + 5B1u + 4B2u, seen in neither.", "The lines are at their harmonic, transverse frequencies. Stability away from Γ wasn't calculated. Only some are described one by one, mostly the strongest. Intensities are areas, averaged over directions and for a mole of the formula as it's written. A relative one has the largest as 100, and is null where symmetry forbids the line. Brackets give the direction of the field that is absorbed. Only the main shares of the kinetic energy are given. A line with no motion named may still stretch bonds.", "The remaining notes are on the crystal's structure and ground state.", "The gap in r²SCAN is typically 20 to 30% too narrow, by our tests."], "caution": "The crystal's structure or ground state is in some doubt; see the notes after the results.", "values": {"infrared_active_lines": 21, "strongest_line_cm-1": 900, "its_intensity_km_per_mol": 1211, "total_intensity_km_per_mol": 5529, "highest_polar_longitudinal_frequency_cm-1": 993, "lines": [{"frequency_cm-1": 58, "symmetry": "Eg", "relative_intensity": null, "raman_active": true, "kinetic_energy": "Sr 77%, O 21%"}, {"frequency_cm-1": 165, "symmetry": "Eu (⊥ c)", "relative_intensity": 28, "raman_active": false, "kinetic_energy": "Sr 67%, O 25%"}, {"frequency_cm-1": 192, "symmetry": "Eu (⊥ c)", "relative_intensity": 52, "raman_active": false, "kinetic_energy": "Sr 56%, O 37%"}, {"frequency_cm-1": 218, "symmetry": "A2u (∥ c)", "relative_intensity": 27, "raman_active": false, "kinetic_energy": "Sr 57%, O 36%"}, {"frequency_cm-1": 273, "symmetry": "A2u (∥ c)", "relative_intensity": 26, "raman_active": false, "kinetic_energy": "O 95%"}, {"frequency_cm-1": 298, "symmetry": "Eu (⊥ c)", "relative_intensity": 41, "raman_active": false, "kinetic_energy": "O 97%"}, {"frequency_cm-1": 886, "symmetry": "Eu (⊥ c)", "relative_intensity": 22, "raman_active": false, "kinetic_energy": "O 57%, Si 43%", "motion": "stretches Si–O antisymmetrically"}, {"frequency_cm-1": 900, "symmetry": "Eu (⊥ c)", "relative_intensity": 100, "raman_active": false, "kinetic_energy": "O 59%, Si 41%", "motion": "stretches Si–O antisymmetrically"}, {"frequency_cm-1": 927, "symmetry": "A2u (∥ c)", "relative_intensity": 75, "raman_active": false, "kinetic_energy": "O 54%, Si 46%", "motion": "stretches Si–O antisymmetrically"}, {"frequency_cm-1": 993, "symmetry": "A1u", "relative_intensity": null, "raman_active": false, "kinetic_energy": "O 54%, Si 45%", "motion": "stretches Si–O antisymmetrically"}], "all_absorbing_lines_cm-1": [60, 84, 132, 155, 158, 165, 174, 185, 189, 192, 218, 273, 298, 352, 380, 488, 503, 517, 886, 900, 927], "their_relative_intensities": [0, 0, 9, 12, 9, 28, 1, 13, 9, 52, 27, 26, 41, 4, 0, 4, 15, 8, 22, 100, 75]}, "structure": {"origin_choice": 2, "cell": {"a": 6.956, "c": 10.788}, "sites": [["Sr", "4c", 0.25, 0.25, 0.0088], ["Sr", "8f", 0.0614, 0.9386, 0.25], ["Si", "4b", 0.75, 0.25, 0], ["O", "4c", 0.25, 0.25, 0.2798], ["O", "16g", 0.0911, 0.6521, 0.4079]], "relaxed_in": "r²SCAN", "starting_structure": "a measured one from the Crystallography Open Database"}, "ground_state": {"method": "r²SCAN", "program": "dft", "energy_above_hull_meV_per_atom": 6, "magnetic_order": "none"}, "notes_on_the_results": {"notes": ["The Born charges, as means over directions and each element's atoms, are 2.48 for Sr, 2.88 for Si and −2.06 for O.", "The remaining notes are on the crystal's structure and ground state.", "Learned potentials relaxed some other structures of this formula and put them higher, and DFT didn't calculate them, so one may still be lower."]}, "run_times": {"this_property": ["r²SCAN DFPT Γ-point phonons, permittivity and Born charges with their ground state (36 atoms, 36 k-points): 8.3 min on 16 vCPUs (AMD EPYC)."]}}